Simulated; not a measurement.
{"formula": "TiVSb", "space_group": "I4/mmm", "property": "Bader charges", "method": {"name": "r²SCAN, with Bader's analysis of the density", "program": "our DFT code", "known_error": "In our tests on over 100 crystals, our DFT code's and VASP's mean charges of an element differed by 0.01 e in the median, and by about 0.3 e at most, in perchlorates, where our DFT code's match a calculation with all the electrons."}, "notes": ["A Bader charge is not an oxidation state: in a salt it's usually smaller, and in an alloy it also counts how the atoms share the space.", "Our own script averages the atoms' charges, and gives any maximum of the density on a bond between two like atoms of a non-metal or metalloid to those atoms.", "Electrons between the atoms, as in an electride, count as an atom's unless the density has a maximum there.", "The values leave out spin–orbit coupling."], "caution": "The crystal's structure or ground state is in some doubt; see the notes after the results.", "values": {"mean_charges_e": {"Ti": 1.13, "V": 0.43, "Sb": -1.56}, "mean_basin_volumes_Å3": {"Ti": 12.2, "V": 13.2, "Sb": 28.3}}, "structure": {"cell": {"a": 3.942, "c": 13.819}, "sites": [["Ti", "4e", 0, 0, 0.1572], ["V", "4c", 0, 0.5, 0], ["Sb", "4e", 0, 0, 0.3596]], "relaxed_in": "r²SCAN", "starting_structure": "a calculated one from the Alexandria database"}, "ground_state": {"method": "r²SCAN", "program": "our DFT code", "energy_above_hull_meV_per_atom": 15, "magnetic_order": "antiferromagnetic"}, "notes_on_the_results": {"notes": ["The remaining notes are on the crystal's structure and ground state.", "Only some starts reach its moments, and DFT often gives such a metal moments that the real one lacks, so this one's may not be real."]}, "run_times": {"this_property": ["Our DFT code, r²SCAN single point with Bader charges (6 atoms, 800 k-points, spin-polarised): 82 s on 4 vCPUs (AMD EPYC)."]}}